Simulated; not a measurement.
{"formula": "MgNiAl3", "space_group": "P2_1/m", "property": "optical response and colour of a metal", "method": {"name": "r²SCAN", "program": "dft", "known_error": "In our tests on 21 metals, its reflectance near 633 nm missed the measured one by 4 percentage points in the median, but by 19 to 28 in copper, TiN and AuAl₂, and in an earlier test by 38 in VN."}, "notes": ["The spectrum is that of independent particles, without local fields or spin–orbit coupling. The free electrons' damping isn't calculated, but taken as 0.1 eV. The transitions between bands are smeared by 0.1 eV, and their lifetimes, which would smooth peaks and dips, are left out.", "A reflectance is a flat surface's at normal incidence, and the colour is that of its mirror reflection in daylight. They and ε are means over polarisations. The film is free-standing and has that mean ε, and the sunlight is AM1.5G. The sphere is far smaller than the wavelength, and a value for a range is a mean over photon energy.", "The lowest plasmon is taken as the first energy at which ε₁ rises through zero with an ε₂ under 2, or under 5 if that zero is sharp. The strongest peak of energy loss can lie far higher. Over 8 eV ε₁ often grazes zero, so the plasmon can be many eV wide, and another zero could have counted. Its energy hasn't been tested against measurement."], "structure": {"cell": {"a": 6.22, "b": 3.796, "c": 7.162, "beta": 106.49}, "sites": [["Mg", "2e", 0.1863, 0.25, 0.1694], ["Ni", "2e", 0.484, 0.25, 0.7481], ["Al", "2e", 0.0899, 0.25, 0.6465], ["Al", "2e", 0.6433, 0.25, 0.4747], ["Al", "2e", 0.6545, 0.25, 0.096]], "relaxed_in": "r²SCAN", "starting_structure": "a calculated one from the Alexandria database"}, "values": {"unscreened_plasma_energy_of_free_electrons_eV": 5.87, "least_unscreened_plasma_energy_over_polarisations_eV": 4.82, "polarisation_of_plasmon_and_onset": "in the direction in which the crystal conducts best", "lowest_plasmon_eV": 15.62, "interband_onset_eV": null, "reflectance_percent": {"450 nm": 66, "550 nm": 64, "633 nm": 64, "650 nm": 64}, "permittivity_at_633_nm": {"ε1": -7.1, "ε2": 27}, "interband_ε2": {"0.5 eV": 60, "0.75 eV": 55, "1 eV": 41, "1.25 eV": 38, "1.5 eV": 31, "2 eV": 26, "3 eV": 16, "5 eV": 5.0}, "plasmonic_quality_−ε1/ε2_at_633_nm": 0.27, "colour_CIELAB": {"L*": 84, "a*": 1, "b*": -1, "C*": 2}, "sunlight_absorbed_by_an_opaque_piece_percent": 31, "daylight_through_a_10_nm_film_percent": 16, "width_of_hyperbolic_range_eV": 0.0, "absorption_of_a_small_sphere_in_water_um2_per_um3": {"400 to 700 nm": 11, "700 to 1350 nm": 3.7}, "mean_interband_ε2_from_800_to_2500_nm": 45}, "ground_state": {"method": "r²SCAN", "program": "dft", "energy_above_hull_meV_per_atom": 38, "magnetic_order": "none"}, "notes_on_the_results": {"notes": ["The free electrons' plasma energy is 5.87 eV (6.6 along b, 6.0 at 7° from c and 4.8 nearly perpendicular to the bc plane). The plasmon is given for light polarised in the direction in which the crystal conducts best. With the transitions between bands, the lowest plasmon lies at 15.62 eV, where that polarisation's ε₁ rises through zero and ε₂, with the free electrons' part, is 0.29.", "For light polarised in the direction in which the crystal conducts best, the ε₂ of the transitions between bands is already over 1 at 0.3 eV, the lowest energy that is looked at, so no onset is given. A clear window, in which it stays under 1 just above the plasmon, is looked for only where the plasmon lies under 5 eV.", "At 633 nm, depending on the polarisation, the reflectance runs from 62 to 67%, a contrast of 6 points by the unrounded values.", "The absorption of a small sphere of it in water has no strong, clear peak between 0.5 and 5 eV, but rises to 85 μm² per μm³ by 5 eV. The sphere's plasmon needs ε₁ near −3.5 and a small ε₂."]}, "run_times": {"this_property": ["r²SCAN single point with independent-particle optics (10 atoms, 360 k-points, 180-point k-mesh for the optics, 99 bands, k·p interpolation between the k-points): 1.7 min on 4 vCPUs (AMD EPYC)."]}}